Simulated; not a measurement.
{"formula": "Cs3Rb2IrO6", "space_group": "C2/m", "property": "magnetic ground state among collinear orders", "method": {"name": "r²SCAN", "program": "The DFT code, and the DFT code for spin–orbit coupling, in r²SCAN's locally collinear form", "known_error": "On oxides and halides that come out as metals without a U in our tests, it told rightly whether a magnet has a net moment or is an antiferromagnet in 25 of 44, and gave moments to 32 of 38 that have no magnetic order. Its competing phases and elements may have used any of our builds. Put on one zero, their energies agreed within 0.13 meV per atom in nine of ten, but about one magnetic run in fifty ended in another state."}, "notes": ["The moments are spins alone, and a site's is that within a sphere whose radius is about 0.4 of its atom's shortest bond. That holds only a third to three quarters of a 4d or 5d ion's spin.", "A label such as O1 counts that element's sites, in the structure's order.", "The values with spin–orbit coupling rest on a further run, with no atom moved and the spins started along c. All the others leave it out.", "The polarisation is averaged over about 0.1 eV.", "Without a U, r²SCAN can turn an insulating oxide or halide with moments into a metal.", "The magnetic orders were compared without spin–orbit coupling, which is strong on Ir, and can change which is lowest.", "r²SCAN can give a metal moments that are too large, or that the real one lacks, and can choose the wrong order."], "caution": "Some of these results are doubtful; see the notes after them.", "values": {"magnetic_order": "ferromagnetic", "kind_of_order_is_decided_in_this_method": false, "net_moment_μB_per_formula_unit": 2.0, "magnetisation_T": 0.095, "site_moments_μB": {"Ir": 0.77, "O1": 0.18, "O2": 0.1}, "spin_polarisation_at_fermi_level_percent": 100, "whole_band_gap_of_the_insulating_spin_eV": 1.14, "with_spin_orbit": {"sizes_of_spin_moments_μB": {"Ir": 0.66, "O": {"from": 0.09, "to": 0.17}}, "net_spin_moment_μB_per_formula_unit": 1.75}, "without_it_on_the_same_k_points": {"sizes_of_spin_moments_μB": {"Ir": 0.78, "O": {"from": 0.1, "to": 0.18}}, "net_spin_moment_μB_per_formula_unit": 2.0}, "list_of_orders": [{"order": "parallel spins", "energy_meV_per_magnetic_atom": 0}, {"order": "spins opposed in 2/3 of the Ir–Ir pairs at 6.71 Å and none at 6.75 Å", "energy_meV_per_magnetic_atom": 3.8}, {"order": "spins opposed in 2/3 of the Ir–Ir pairs at 6.71 Å and all at 6.75 Å", "energy_meV_per_magnetic_atom": 4.9}, {"order": "spins opposed in 1/3 of the Ir–Ir pairs at 6.71 Å and none at 6.75 Å", "energy_meV_per_magnetic_atom": 6.3}, {"order": "spins opposed in all of the Ir–Ir pairs at 6.71 Å and none at 6.75 Å", "energy_meV_per_magnetic_atom": 13.5}]}, "structure": {"cell": {"a": 6.746, "b": 11.601, "c": 6.708, "beta": 110.13}, "sites": [["Cs", "2a", 0, 0, 0], ["Cs", "4g", 0, 0.3317, 0], ["Rb", "4h", 0, 0.167, 0.5], ["Ir", "2d", 0, 0.5, 0.5], ["O", "4i", 0.3269, 0, 0.681], ["O", "8j", 0.1772, 0.3834, 0.6744]], "relaxed_in": "r²SCAN", "starting_structure": "a calculated one from the Alexandria database"}, "ground_state": {"method": "r²SCAN", "program": "The DFT code, and the DFT code for spin–orbit coupling, in r²SCAN's locally collinear form", "energy_above_hull_meV_per_atom": 9}, "notes_on_the_results": {"notes": ["By their coarse meshes of k-points, the list's energies can be several meV off.", "The magnetic order is undecided, since the lowest states are too close to rank with confidence. One of them has opposed spins and no net moment, and the values are for another.", "This is the lowest state found from eight collinear starts. The list's distances and energies, per Ir, are from rougher runs with fewer k-points, on the structure relaxed from parallel spins. With the two compared states relaxed and with the full k-points, the best other state (spins opposed in 1/3 of the pairs at 6.71 Å and none at 6.75 Å) lies 2.6 meV per Ir higher. The list leaves out further states, from +7.1 up.", "It is a half-metal, with its gap in the minority spin.", "The spins' common axis was held where it started, and another may be lower in energy.", "With spin–orbit coupling, Ir's spin density can point many ways within each atom, and r²SCAN has no unique form for that. The run with it takes the locally collinear form, which follows the spin's direction at each point. The gap and Ir's spin can depend strongly on that choice, and on the code. The projected form, which is the DFT code's default and takes only the spin along one axis, tends to give narrower gaps, and the multicollinear form wider ones. None is known to be the most accurate.", "The integral of the spin density's size, whatever its direction, is 1.98 μB per formula unit with the coupling and 2.11 without it."]}}